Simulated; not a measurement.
{"formula": "TiCoAs", "space_group": "Pnma", "property": "dilute substitutional solute", "of": {"solute": "Hf"}, "method": {"name": "r²SCAN supercell, relaxed in a fixed cell and corrected for its strain", "program": "dft", "known_error": "In pure non-magnetic metals, plain r²SCAN missed 22 measured heats of solution by 0.13 eV on average and up to 0.5, 32 changes of volume by 0.6 Å³ and up to 3.8, with transition metals' the worst, and 18 bindings with a vacancy by 0.07 eV and up to 0.2, and all three heats at saturation were 0.3 to 0.7 eV too high; no compound was checked."}, "notes": ["One atom of Hf took the place of one of Ti or Co or As in a supercell of 48 atoms that repeats every 9.3 Å, and the atoms were relaxed in the fixed cell. Each of three unlike sites was calculated.", "The remaining notes are on the crystal's structure and ground state.", "r²SCAN puts the magnetic metals Cr, Fe and Co too low in energy beside many of their compounds, so one that has been made can seem unstable, most of all where that element is among its competing phases."], "structure": {"cell": {"a": 6.2, "b": 3.679, "c": 6.989}, "sites": [["Ti", "4c", 0.0242, 0.25, 0.1846], ["Co", "4c", 0.1362, 0.25, 0.5623], ["As", "4c", 0.2614, 0.25, 0.8803]], "relaxed_in": "r²SCAN", "starting_structure": "a calculated one from the Materials Cloud three-dimensional crystals database, as copied in the data set Massive Atomic Diversity"}, "values": {"replaces": "Ti", "heat_of_solution_from_its_element_eV": -1.79, "chemical_potential_of_the_replaced_atom_for_that_heat_from_its_element_eV": -1.88, "heat_of_solution_at_saturation_eV": 0.24, "change_of_volume_Å3_per_solute_atom": 4.4}, "ground_state": {"method": "r²SCAN", "program": "dft", "energy_above_hull_meV_per_atom": 95, "magnetic_order": "none"}, "notes_on_the_results": {"notes": ["Its heat of solution on Ti is −1.79 eV, counted from hcp Hf (space group P6_3/mmc), so dissolving it gives off heat. That is for the growth of the host that favours the solute most, with a chemical potential, counted from the element at 0 K, of −1.88 eV for Ti, in equilibrium with elemental Co and solid CoAs₂ from the Materials Project. The heat would be 1.95 eV on Co and 2.81 eV on As, in the growth that favours each. So those differences needn't be site preferences. The Hf prefers the site of Ti to that of Co by 3.91 eV where the host is grown poorest in Ti, the site of Ti to that of Co by 3.65 eV where it is poorest in Co, and the site of Ti to that of Co by 2.85 eV where it is poorest in As. At saturation the heat on Ti is 0.24 eV, with chemical potentials, counted from the elements at 0 K, of −0.88 eV for Hf and −0.72 eV for Ti, in equilibrium with solid HfCoAs from Alexandria. That heat depends on how stable solid HfCoAs really is, for which only a predicted structure was used. The higher the heat at saturation, the less dissolves.", "With the Hf on Ti, relaxing moves the nearest atoms: 5 As by 0.05 Å outwards on average; 6 Co by 0.01 Å outwards on average. The Hf stays on the site, and as nearest neighbours has 5 As at 2.65 to 2.69 Å and 6 Co at 2.75 to 2.96 Å. By the cell's stress and the host's bulk modulus, each atom of Hf would swell the crystal by 4.4 Å³, or 33% of a mean atom's volume. For the fixed cell's strain, 0.01 eV has been taken off its energy there. This state has no moments, and no run started with one on the solute.", "On Co the Hf would change the volume by +15.5 Å³, and has 4 As at 2.50 to 2.56 Å, 2 Co at 2.63 Å and 6 Ti at 2.81 to 2.94 Å. On As it would change the volume by +10.2 Å³, and has 4 Co at 2.37 to 2.45 Å and 5 Ti at 2.75 Å.", "No site between the atoms was calculated. Each cell was relaxed again after the Hf had been pushed 0.3 Å off its place, so that no symmetry could hold it. That gained no more than 0.02 eV. A lower form may still have been missed. Zero-point motion and the entropy of vibrations are left out.", "The remaining notes are on the crystal's structure and ground state.", "The crystal lies 95 meV per atom above another structure of this formula, one built by analogy with a form of TiCoSb, in space group F-43m."]}, "run_times": {"this_property": ["Choice of a supercell: 2 s on 16 vCPUs (AMD EPYC).", "r²SCAN single point, 9 runs: from 7 s (12 atoms, 864 k-points) to 4.5 min (48 atoms, 6×6×6 k-mesh) on 16 vCPUs, summing to 16 min.", "r²SCAN relaxation in a fixed cell, 9 runs (48 atoms, 3×3×3 k-mesh): from 23 s (4 steps) to 2.6 min (6 steps) on 16 vCPUs, summing to 9.6 min.", "Together these used 6.9 vCPU-hours.", "Its runs, timed or not, include those on the perfect crystal, but not any shared ones behind its elements' energies and its competing phases."]}}